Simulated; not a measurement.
{"formula": "Ti3RuTe6", "space_group": "R-3", "property": "plasma frequency and Fermi velocity", "method": {"name": "r²SCAN", "program": "The DFT code and BoltzTraP2 26.3.1", "known_error": "In our tests on 28 metals, its plasma frequencies missed the measured ones by 13% in the median and were mostly too high, most of all in the magnets Fe and FeSn, at 1.7 and 2.6 times the measured."}, "notes": ["BoltzTraP2 interpolated the bands from 3610 irreducible k-points. The sums over the Fermi surface are at 300 K, without spin–orbit coupling. The plasma frequency is Drude's, unscreened. All electrons are taken to have one mean free path λ, which isn't calculated. Correlations that make electrons heavier are left out.", "These are the figures of the magnetic order that is given, and can change much with that order.", "The remaining notes are on the crystal's structure and ground state.", "r²SCAN can give a metal moments that are too large, or that the real one lacks, and can choose the wrong order."], "structure": {"cell": {"a": 6.7, "c": 18.87}, "sites": [["Ti", "3a", 0, 0, 0], ["Ti", "6c", 0, 0, 0.3349], ["Ru", "3b", 0, 0, 0.5], ["Te", "18f", 0.0002, 0.3372, 0.4216]], "relaxed_in": "r²SCAN", "starting_structure": "a calculated one from the Open Quantum Materials Database"}, "values": {"plasma_frequency_eV": 1.36, "rms_fermi_velocity_1e5_m_per_s": 2.14, "resistivity_times_mean_free_path_1e-16_ohm_m2": 64.1, "lowest_plasma_frequency_eV": 1.31, "highest_plasma_frequency_eV": 1.44, "resistivity_times_mean_free_path_along_best_axis_1e-16_ohm_m2": 63.4, "resistivity_times_mean_free_path_along_worst_axis_1e-16_ohm_m2": 65.7, "spin_polarisation_of_current_percent": 55}, "ground_state": {"method": "r²SCAN", "program": "dft", "energy_above_hull_meV_per_atom": 65, "magnetic_order": "ferromagnetic"}, "notes_on_the_results": {"notes": ["The plasma frequency is 1.31 eV in the ab plane and 1.44 along c, with a root mean square of 1.36.", "The resistivity times λ is 63.4 × 10⁻¹⁶ Ω m² in the ab plane and 65.7 along c, with a harmonic mean of 64.1.", "The mean plasma frequency is 1.19 eV for the majority spin and 0.64 eV for the minority spin, which add in squares. In these sums the two spins have 0.21 and 0.16 states per eV and atom, with root-mean-square velocities of 2.49 and 1.55 × 10⁵ m/s. With one relaxation time, the current's spin polarisation is 55%, in favour of the majority spin."]}, "run_times": {"this_property": ["r²SCAN single point with band energies, 14 runs (10 atoms, 8×8×8 k-mesh, spin-polarised): from 26 s (bands at 60 k-points) to 76 s (bands at 722 k-points) on 16 vCPUs (AMD EPYC), summing to 12 min.", "BoltzTraP2, band interpolation and Boltzmann transport, 4 runs (10 atoms): from 5 s (11 bands, 60 irreducible k-points) to 14 s (11 bands, 1,342 irreducible k-points) on 4 vCPUs (AMD EPYC), summing to 31 s.", "BoltzTraP2, band interpolation and Boltzmann transport (10 atoms, 11 bands, 3,610 irreducible k-points): 48 s on 32 vCPUs (AMD EPYC).", "Together these used 3.6 vCPU-hours."]}}